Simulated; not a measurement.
{"film": "amorphous In–Ga–Zn oxide (In:Ga:Zn = 1:1:4)", "defect": "one added H", "series": "Added H atoms in amorphous In–Ga–Zn oxide (In:Ga:Zn = 1:1:4), from site to site", "method": "Plane-wave PAW DFT in our DFT code, at the one k-point (¼, ¼, ¼) and at the film's own fixed lattice. r²SCAN found the structures, with the middle of a smooth cutoff at 330 eV in the searches and then at 540 eV. HSE06, DD-PBE0 and HISS are single points at those structures, at 510 eV. DD-PBE0 has 1/ε∞ = 0.272 of exact exchange, by the film's calculated ε∞, and HISS is a double range-separated hybrid. An even number of electrons was relaxed without spin, and then tested for a lower magnetic state in r²SCAN, but in the hybrids only at saddles with a narrow gap. \"HSE06, relaxed\" is no single point, but has each structure converged again in HSE06. At each charge DFT relaxed starting structures about the site, and for a full shell that stayed there a learned potential proposed more. The lowest form at the site was taken, which needn't be the lowest in the cell. Where hops were searched, it then settled, step by step, into any lower minimum that it reaches with its electrons kept, either over less than 0.2 eV or, if that minimum is no hop away, by a way no higher than its lowest hop. Values are for the settled form unless they say otherwise. H was searched throughout one sphere, of radius 3.5 Å about an O, so its forms lie at different places. At +1 it's a hydroxyl. At −1 it was searched as H⁻ on metal, and separately as a hydroxyl beside two electrons that metals trap within 4.2 Å of the H, and a level takes the lower of those in each method unless it says otherwise. That second search mostly began by drawing two metals together as the O between them made way. It had no learned potential, hops or settling, so how fast its form arises is unknown, and charge 0 wasn't started from it. A hop moves an O or H by over 1.5 Å to another site, or changes what an H is bonded to. It keeps any trapped electrons at every minimum and saddle on its way, and in r²SCAN has a barrier back of at least 0.15 eV. Its barrier is r²SCAN's highest saddle over the start, with no zero-point energy or correction for images. Where it has several, those within 0.1 eV of that one were tested too, and some lower ones, as where its prefactor is large. Its rate adds the waiting time over any of them that lengthens the wait by a quarter or more in some method. An untested one may still be the slowest. A rate is along that one way, and counts no time in any minimum but the start. A hop's end may fall further. A single hop may be undone, so these aren't the activation energies of diffusion. Climbing-image nudged elastic bands (NEBs) ran towards the likeliest neighbouring minima. A saddle was sought at each hump, and any that converged was relaxed down both sides, until saddles, or NEBs with no hump, joined the two ends, or a few rounds had run. The lowest hops found are given, with each sort of end in turn. Rates are from harmonic transition-state theory with quantum modes and no thermal expansion, times Skodje and Truhlar's tunnelling factor for a parabolic barrier. A prefactor is one saddle's rate divided by exp(−barrier/kT), so it includes the zero-point energy, which the barrier leaves out. Every method's rate has r²SCAN's prefactor, in which any other mode within 15 cm⁻¹ of zero counts as 15. The modes are the whole cell's, at the lower cutoff. Structures and charges are r²SCAN's. In, Ga and Zn count as bonded to O within 2.65, 2.35 and 2.5 Å, and to H within 2.45, 2.2 and 2.25. A bond to O is broken or made if it passes that by 0.15 Å on both sides. Coordinates are in Å from the O, the vacant site, the H or the middle of two H.", "film's_making": "The film is modelled by 6 cubic, periodic and stoichiometric cells of 156 atoms, with no surface and no hydrogen of their own. A learned potential cooled each from a melt, at 10 K/ps from 1,900 to 700 K, at no pressure. 2 more of this film's cells were dropped for beginning to crystallise. r²SCAN relaxed the cells to zero pressure, though a cube keeps a shear stress of about 1 GPa, and aged them: it put a vacancy (neutral, and +2) or a proton at each O, or a hydride beside each metal atom, relaxed, undid that and relaxed again, and kept any form that was over 0.04 eV lower with no O–O or metal–metal bond. A wider search can still find lower ones. A sputtered or ALD film isn't made so, and its structure may differ.", "known_errors": "At 34 sites r²SCAN's search was repeated with twice the effort and another seed. Of their 50 lowest barriers, 37 stayed within 0.05 eV. The rest moved by a median of 24%, and three several-fold, mostly as the defect began in another form. At the full cutoff and with opposite finite differences, 12 hops' r²SCAN prefactors moved by 0.08 of a decade (root mean square; 20%), but the harmonic approximation itself wasn't tested. Converged again in cells eight times as large, in r²SCAN at the lower cutoff, 61 barriers moved by 0.10 eV (root mean square; 12% of their mean), and most where the defect rearranges the film widely. Nine more had saddles whose filled level lay over r²SCAN's conduction edge or within 0.3 eV of it, and at least four of those ionised. Even with their electrons kept at the defect, the nine fell by 25% on average (17% in HSE06 at those structures), and two by over 75%. At the same structures, 31 r²SCAN barriers differed in VASP by 0.05 eV (root mean square; 6%). Against the RPA at the same structures, 36 barriers of defects with H were on average 12% lower in r²SCAN, and 7 to 8% in HSE06 and DD-PBE0, while HISS's scattered by 12%. For 24 of bare vacancies, the root mean square difference was 5% in HSE06 and DD-PBE0, 10% in r²SCAN and 14% in HISS. ", "lab_check": "We found no measurement of single hops in a film, or of H⁻'s, so only H⁺'s long-range diffusion was tested. For H⁺ in crystalline In₂O₃, HSE06's diffusivity at 450 °C was 6 times the measured one, within our bar of 30 times, but its activation energy was 44% (0.21 eV) too high, which misses our bar of 25%. In amorphous InGaZnO₄, HSE06's diffusivity (a geometric mean of eight cells) was off from four measured ones by a factor of 12 (from the logarithms' root mean square), within the bar of 30, being about 12 times too low at 100 °C and 19 times too high at 400. Its activation energy was 54% (0.44 eV) over the slope through those four, which misses the bar of 25%, and the other methods' were 46 to 68% over. The search was widened after the first comparison, in which HSE06 had a factor of 14 and 61%. The four are from one study, by way of a later paper's figure, of films rich in H whose ratio we took to be 1:1:1, and don't lie on one line: deuterium's slope up to 200 °C is 0.89 eV, and H's from 300 °C is 1.29. In crystalline ZnO, where we set no bar as measured slopes disagree, HSE06's diffusivity at 300 °C was about 85 times two measured ones, which traps may lower. Models of films' anneals and transistors' drift that were built on like calculations have missed their tests against measurements.", "cell": {"atoms": "In12 Ga12 Zn48 O84", "side_Å": 12.51, "film's_density_g/cm³": 5.7}, "site": "cell 6, site 102, an O that was chosen at random, apart from its cell's others", "charges": [{"charge": "+1", "start": {"hydrogen_is": "a hydroxyl", "hydrogen": [{"nearest_O_Å": 1.008, "next_O_Å": 1.69, "between_those_O_Å": 2.68, "nearest_O's_metals": "Ga at 1.92 Å (5 O), Zn at 2.00 Å (4 O), In at 2.35 Å (6 O)", "Bader_charge_e": 0.63}]}, "search": "38 relaxations at neighbouring places, 53 NEBs and 60 saddles", "hops": [{"hop": "the proton moves to another O", "saddles_on_the_way": 1, "H_moves_Å": [1.31], "film's_change": {"furthest_move": "Ga by 0.90 Å", "move_over_0.5_Å": "1 Ga, 2 Zn, 3 O and 1 In", "bonds_broken": "2 In–O, 1 Ga–O and 3 Zn–O", "bonds_made": "1 In–O, 1 Ga–O and 2 Zn–O"}, "saddle": {"its_unstable_mode_moves_most": "H", "hydrogen": [{"nearest_O_Å": 1.184, "next_O_Å": 1.29, "between_those_O_Å": 2.44, "nearest_O's_metals": "Ga at 1.90 Å (5 O), Zn at 1.97 Å (4 O), In at 2.35 Å (6 O)", "Bader_charge_e": 0.62}], "atoms_within_3.5_Å_of_the_moving_H_xyz": "H 0.00 0.00 0.00; O -0.86 0.14 0.80; O 0.70 0.10 -1.08; In -1.23 2.03 -0.55; Zn -2.43 -0.73 -0.02; Ga 1.35 -1.48 -1.79; Ga 2.00 1.42 -1.21; O -2.08 0.35 -1.74; Ga -0.75 -0.48 2.59; O 0.84 -2.61 -0.46; O 1.28 -0.55 2.43; O 0.79 2.72 -0.86; Zn 1.61 -2.24 1.20; O 2.85 0.93 0.43; Ga 2.27 1.04 2.26", "imaginary_wavenumber_cm⁻¹": 863}, "end": {"hydrogen_is": "a hydroxyl", "hydrogen": [{"nearest_O_Å": 0.983, "next_O_Å": 1.96, "between_those_O_Å": 2.88, "nearest_O's_metals": "Ga at 1.88 Å (4 O), Ga at 1.91 Å (4 O)", "Bader_charge_e": 0.61}]}, "end_over_the_start_eV": {"r²SCAN": 0.11, "HSE06": 0.07, "DD-PBE0": 0.05, "HISS": -0.08, "HSE06, relaxed": 0.07}, "barrier_eV": {"r²SCAN": 0.44, "HSE06": 0.42, "DD-PBE0": 0.41, "HISS": 0.33, "HSE06, relaxed": 0.42}, "barrier's_range_across_methods": {"eV": 0.11, "percent_of_their_mean": 28}, "repeats": [{"method": "Exact exchange with RPA correlation in our DFT code, on r²SCAN's orbitals, with a screening cutoff of 200 eV and at the same k-point and structures. The program warns of so coarse a mesh, but in one InGaZnO₄ cell a 2×2×2 one moved a level and two barriers by under 0.01 eV (about 1% of a barrier).", "barrier_eV": 0.54}], "zero-point_change_eV": -0.07, "rates": {"100 °C": {"prefactor_THz": 79.0, "log10_of_the_rate_per_second": {"r²SCAN": 7.9, "HSE06": 8.2, "DD-PBE0": 8.3, "HISS": 9.4, "HSE06, relaxed": 8.3}, "range_in_decades": 1.5, "H's_rate_over_D's": 4.1}, "250 °C": {"prefactor_THz": 32.0, "log10_of_the_rate_per_second": {"r²SCAN": 9.3, "HSE06": 9.5, "DD-PBE0": 9.5, "HISS": 10.3, "HSE06, relaxed": 9.5}, "range_in_decades": 1.1, "H's_rate_over_D's": 2.7}, "400 °C": {"prefactor_THz": 21.0, "log10_of_the_rate_per_second": {"r²SCAN": 10.0, "HSE06": 10.2, "DD-PBE0": 10.2, "HISS": 10.8, "HSE06, relaxed": 10.2}, "range_in_decades": 0.8, "H's_rate_over_D's": 2.2}}}, {"hop": "the proton moves to another O", "saddles_on_the_way": 2, "at_the_highest": "H turns on its O", "H_moves_Å": [3.75], "film's_change": {"furthest_move": "Zn by 0.43 Å"}, "saddle": {"its_unstable_mode_moves_most": "H", "hydrogen": [{"nearest_O_Å": 0.966, "next_O_Å": 2.28, "between_those_O_Å": 2.86, "nearest_O's_metals": "Ga at 1.87 Å (5 O), Zn at 1.99 Å (4 O), In at 2.62 Å (6 O)", "Bader_charge_e": 0.58}], "atoms_within_3.5_Å_of_the_moving_H_xyz": "H 0.00 0.00 0.00; O -0.75 -0.60 0.03; Ga -0.55 -1.40 1.71; O -0.45 2.23 -0.24; In -0.57 1.04 -2.00; O 1.48 -1.38 1.41; Ga 2.54 0.14 1.11; Zn -2.19 -1.47 -1.04; O 1.77 1.66 1.78; O 2.98 0.07 -0.73; O 0.86 -0.39 -2.98; O -0.67 -0.28 3.20; Zn 1.41 2.98 -0.53; O 1.33 2.06 -2.27; O -1.86 -0.46 -2.78; Ga -1.57 2.74 1.20; O 0.93 -2.94 -1.57; Zn 0.53 1.33 3.15", "imaginary_wavenumber_cm⁻¹": 651}, "end": {"hydrogen_is": "a hydroxyl", "hydrogen": [{"nearest_O_Å": 1.009, "next_O_Å": 1.64, "between_those_O_Å": 2.63, "nearest_O's_metals": "Ga at 1.96 Å (4 O), Zn at 2.25 Å (4 O), In at 2.39 Å (6 O)", "Bader_charge_e": 0.61}]}, "end_over_the_start_eV": {"r²SCAN": -0.25, "HSE06": -0.24, "DD-PBE0": -0.24, "HISS": -0.3, "HSE06, relaxed": -0.24}, "barrier_eV": {"r²SCAN": 0.81, "HSE06": 0.8, "DD-PBE0": 0.79, "HISS": 0.77, "HSE06, relaxed": 0.8}, "barrier's_range_across_methods": {"eV": 0.04, "percent_of_their_mean": 5}, "zero-point_change_eV": -0.02, "rates": {"100 °C": {"prefactor_THz": 32.0, "log10_of_the_rate_per_second": {"r²SCAN": 2.6, "HSE06": 2.7, "DD-PBE0": 2.8, "HISS": 3.1, "HSE06, relaxed": 2.7}, "range_in_decades": 0.5, "H's_rate_over_D's": 1.5}, "250 °C": {"prefactor_THz": 32.0, "log10_of_the_rate_per_second": {"r²SCAN": 5.7, "HSE06": 5.8, "DD-PBE0": 5.8, "HISS": 6.1, "HSE06, relaxed": 5.8}, "range_in_decades": 0.4, "H's_rate_over_D's": 1.3}, "400 °C": {"prefactor_THz": 33.0, "log10_of_the_rate_per_second": {"r²SCAN": 7.5, "HSE06": 7.5, "DD-PBE0": 7.6, "HISS": 7.8, "HSE06, relaxed": 7.6}, "range_in_decades": 0.3, "H's_rate_over_D's": 1.3}}}, {"hop": "the proton moves to another O", "saddles_on_the_way": 2, "at_the_highest": "H turns on its O", "H_moves_Å": [2.95], "film's_change": {"furthest_move": "Zn by 0.99 Å", "move_over_0.5_Å": "3 Zn", "bonds_broken": "3 Zn–O", "bonds_made": "3 Zn–O"}, "saddle": {"its_unstable_mode_moves_most": "H", "hydrogen": [{"nearest_O_Å": 0.965, "next_O_Å": 2.22, "between_those_O_Å": 3.11, "nearest_O's_metals": "Ga at 1.86 Å (4 O), Zn at 1.88 Å (4 O)", "Bader_charge_e": 0.6}], "atoms_within_3.5_Å_of_the_moving_H_xyz": "H 0.00 0.00 0.00; O 0.85 0.43 0.13; O -2.17 -0.25 0.41; Zn -1.08 -1.96 0.17; O 0.09 -1.88 -1.32; Ga 1.57 1.22 -1.40; Zn 1.76 0.24 1.77; Zn -2.22 1.70 0.65; O -0.18 -2.53 1.79; Zn -0.30 -0.94 -2.97; O 0.75 0.88 -3.00; O 0.84 2.90 -1.24; O -0.89 2.73 1.57; Zn -3.10 -0.23 -1.38; Zn -1.00 1.93 -2.67", "imaginary_wavenumber_cm⁻¹": 422}, "end": {"hydrogen_is": "a hydroxyl", "hydrogen": [{"nearest_O_Å": 1.04, "next_O_Å": 1.45, "between_those_O_Å": 2.49, "nearest_O's_metals": "Ga at 1.85 Å (4 O), Zn at 1.88 Å (4 O)", "Bader_charge_e": 0.63}]}, "end_over_the_start_eV": {"r²SCAN": 0.43, "HSE06": 0.43, "DD-PBE0": 0.44, "HISS": 0.48, "HSE06, relaxed": 0.43}, "barrier_eV": {"r²SCAN": 0.83, "HSE06": 0.86, "DD-PBE0": 0.86, "HISS": 0.9, "HSE06, relaxed": 0.86}, "barrier's_range_across_methods": {"eV": 0.06, "percent_of_their_mean": 7}, "zero-point_change_eV": -0.05, "rates": {"100 °C": {"prefactor_THz": 71.0, "log10_of_the_rate_per_second": {"r²SCAN": 2.6, "HSE06": 2.2, "DD-PBE0": 2.2, "HISS": 1.8, "HSE06, relaxed": 2.2}, "range_in_decades": 0.8, "H's_rate_over_D's": 1.3}, "250 °C": {"prefactor_THz": 67.0, "log10_of_the_rate_per_second": {"r²SCAN": 5.8, "HSE06": 5.5, "DD-PBE0": 5.5, "HISS": 5.2, "HSE06, relaxed": 5.5}, "range_in_decades": 0.6, "H's_rate_over_D's": 1.3}, "400 °C": {"prefactor_THz": 68.0, "log10_of_the_rate_per_second": {"r²SCAN": 7.6, "HSE06": 7.4, "DD-PBE0": 7.4, "HISS": 7.1, "HSE06, relaxed": 7.4}, "range_in_decades": 0.5, "H's_rate_over_D's": 1.2}}}], "notes": ["It also shifts to and from a neighbouring place, over less than 0.2 eV and with too low a barrier back to count as a hop."]}, {"charge": "−1", "start": {"hydrogen_is": "H on metal", "hydrogen": [{"nearest_O_Å": 2.444, "its_metals": "Zn at 1.81 Å (4 O), Ga at 1.85 Å (5 O), Zn at 2.22 Å (4 O)", "Bader_charge_e": -0.5}]}, "search": "61 relaxations at neighbouring places, 28 NEBs and 38 saddles", "ionising": "It can give electrons to the conduction band, as it becomes a hydroxyl. In r²SCAN the lowest such way found has its top 1.01 eV over the start. That is only an upper bound, and has no rate, since the band lies well over its true edge at this k-point.", "hops": [{"hop": "H moves among the metals", "saddles_on_the_way": 4, "at_the_highest": "a rearrangement on the way", "H_moves_Å": [3.24], "film's_change": {"furthest_move": "O by 2.36 Å", "move_over_0.5_Å": "9 O, 1 Ga, 3 Zn and 1 In", "bonds_broken": "2 In–O, 1 Ga–O and 4 Zn–O", "bonds_made": "3 In–O, 1 Ga–O and 3 Zn–O"}, "saddle": {"its_unstable_mode_moves_most": "O", "hydrogen": [{"nearest_O_Å": 2.199, "its_metals": "Zn at 1.57 Å (3 O), Zn at 1.63 Å (3 O)", "Bader_charge_e": -0.38}], "moving_O's_metals": "Ga at 1.87 Å (4 O), In at 2.10 Å (6 O), Zn at 2.43 Å (4 O)", "atoms_within_3.5_Å_of_the_moving_O_xyz": "O 0.00 0.00 0.00; Ga -0.35 -0.44 1.78; In 2.02 0.40 0.41; H -0.11 -2.19 0.19; Zn -0.92 2.25 -0.03; Ga -0.65 0.04 -2.41; O -1.68 1.23 -1.46; O 1.41 -0.59 2.27; O 0.68 2.58 0.90; O -1.01 1.05 2.62; O -1.83 -1.30 -2.03; Zn 1.25 -2.76 -0.35; O 1.05 0.17 -2.97; O 2.80 -1.60 -0.59; O -1.39 -1.94 2.27; O 2.57 1.81 -1.07; In -3.27 -0.06 -0.87", "imaginary_wavenumber_cm⁻¹": 51}, "end": {"hydrogen_is": "H on metal", "hydrogen": [{"nearest_O_Å": 2.631, "its_metals": "Zn at 1.59 Å (3 O), Zn at 1.76 Å (3 O)", "Bader_charge_e": -0.41}]}, "end_over_the_start_eV": {"r²SCAN": -0.04, "HSE06": 0.03, "DD-PBE0": 0.04, "HISS": 0.03, "HSE06, relaxed": 0.02}, "barrier_eV": {"r²SCAN": 0.52, "HSE06": 0.6, "DD-PBE0": 0.6, "HISS": 0.58, "HSE06, relaxed": 0.6}, "barrier's_range_across_methods": {"eV": 0.08, "percent_of_their_mean": 14}, "repeats": [{"method": "Exact exchange with RPA correlation in our DFT code, on r²SCAN's orbitals, with a screening cutoff of 200 eV and at the same k-point and structures. The program warns of so coarse a mesh, but in one InGaZnO₄ cell a 2×2×2 one moved a level and two barriers by under 0.01 eV (about 1% of a barrier).", "barrier_eV": 0.66}], "zero-point_change_eV": 0.04, "rates": {"100 °C": {"prefactor_THz": 1.3, "log10_of_the_rate_per_second": {"r²SCAN": 5.1, "HSE06": 4.1, "DD-PBE0": 4.0, "HISS": 4.3, "HSE06, relaxed": 4.0}, "range_in_decades": 1.1, "H's_rate_over_D's": 0.7}, "250 °C": {"prefactor_THz": 2.0, "log10_of_the_rate_per_second": {"r²SCAN": 7.3, "HSE06": 6.6, "DD-PBE0": 6.5, "HISS": 6.7, "HSE06, relaxed": 6.5}, "range_in_decades": 0.8, "H's_rate_over_D's": 0.8}, "400 °C": {"prefactor_THz": 2.4, "log10_of_the_rate_per_second": {"r²SCAN": 8.5, "HSE06": 7.9, "DD-PBE0": 7.9, "HISS": 8.0, "HSE06, relaxed": 7.9}, "range_in_decades": 0.6, "H's_rate_over_D's": 0.9}}}, {"hop": "H moves among the metals", "saddles_on_the_way": 3, "H_moves_Å": [4.21], "film's_change": {"furthest_move": "O by 1.64 Å", "move_over_0.5_Å": "3 O, 3 Zn and 1 Ga", "bonds_broken": "1 Ga–O and 3 Zn–O", "bonds_made": "2 In–O, 1 Ga–O and 5 Zn–O"}, "saddle": {"its_unstable_mode_moves_most": "H", "hydrogen": [{"nearest_O_Å": 2.226, "its_metals": "Zn at 1.80 Å (4 O), Zn at 1.86 Å (4 O), Ga at 2.10 Å (5 O)", "Bader_charge_e": -0.46}], "atoms_within_3.5_Å_of_the_moving_H_xyz": "H 0.00 0.00 0.00; Zn -0.31 1.07 -1.42; Zn -1.37 -1.23 -0.29; Ga 1.09 1.42 1.10; O -0.43 -0.82 -2.02; O -0.86 1.29 1.73; O 1.38 -0.20 2.01; O 0.88 2.33 -0.47; O -0.74 -1.88 1.60; Ga -0.65 -0.35 2.66; Zn 1.25 -2.08 1.35; Zn 1.29 -1.67 -1.90; Zn -2.77 0.84 1.29; O -3.20 -0.27 -0.22; O -2.13 2.09 -1.33; O 1.73 -2.83 -0.36; O 2.71 -0.35 -1.97", "imaginary_wavenumber_cm⁻¹": 138}, "end": {"hydrogen_is": "H on metal", "hydrogen": [{"nearest_O_Å": 2.24, "its_metals": "Zn at 1.59 Å (3 O), Zn at 1.83 Å (4 O)", "Bader_charge_e": -0.46}]}, "end_over_the_start_eV": {"r²SCAN": 0.17, "HSE06": 0.27, "DD-PBE0": 0.29, "HISS": 0.42, "HSE06, relaxed": 0.28}, "barrier_eV": {"r²SCAN": 0.62, "HSE06": 0.7, "DD-PBE0": 0.72, "HISS": 0.82, "HSE06, relaxed": 0.71}, "barrier's_range_across_methods": {"eV": 0.19, "percent_of_their_mean": 27}, "zero-point_change_eV": -0.05, "other_saddles_that_slow_it": [{"over_r²SCAN's_highest_eV": {"r²SCAN": -0.06, "HSE06": -0.03, "DD-PBE0": -0.02, "HISS": -0.01}, "imaginary_wavenumber_cm⁻¹": 44, "zero-point_change_eV": -0.03, "prefactor_THz": {"100 °C": 26.0, "250 °C": 27.0, "400 °C": 28.0}}], "rates": {"100 °C": {"prefactor_THz": 26.0, "log10_of_the_rate_per_second": {"HSE06": 3.8, "DD-PBE0": 3.5, "HISS": 2.1, "HSE06, relaxed": 3.7}, "range_in_decades": 1.7, "H's_rate_over_D's": 1.1}, "250 °C": {"prefactor_THz": 22.0, "log10_of_the_rate_per_second": {"HSE06": 6.4, "DD-PBE0": 6.2, "HISS": 5.2, "HSE06, relaxed": 6.4}, "range_in_decades": 1.2, "H's_rate_over_D's": 1.1}, "400 °C": {"prefactor_THz": 20.0, "log10_of_the_rate_per_second": {"HSE06": 7.9, "DD-PBE0": 7.7, "HISS": 7.0, "HSE06, relaxed": 7.9}, "range_in_decades": 0.9, "H's_rate_over_D's": 1.1}}, "notes": ["At the saddle, in r²SCAN, the highest filled level lies over the conduction edge or within 0.3 eV of it, so in a larger cell the band may take its electrons.", "Its rates, and H's over D's (in r²SCAN), count the other saddle given too, while the barrier and the prefactor beside them are those of r²SCAN's highest alone. A height over it is from single points at both saddles, as the search left them, with spin tested only at a narrow gap. Relaxed HSE06 takes HSE06's."]}], "notes": ["It also shifts to and from a neighbouring place, over less than 0.2 eV and with too low a barrier back to count as a hop."]}], "note_on_the_runs": "A run of rough relaxations has up to four, with the time of all and the steps of the longest.", "run_times": ["rough r²SCAN relaxations of a search, in our DFT code, 29 runs (157 atoms): 95 to 479 s each on 8 vCPUs (AMD EPYC).", "rough r²SCAN bands, with their saddles and descents, in our DFT code, 81 runs (157 atoms): 100 to 2,350 s each on 8 vCPUs (AMD EPYC, Intel Xeon).", "r²SCAN saddle search and single point, in our DFT code, 6 runs (157 atoms): 183 to 318 s each on 8 vCPUs (AMD EPYC).", "single points in HSE06, DD-PBE0, HISS, with the search for lower states, in our DFT code, 10 runs (157 atoms): 35 to 125 s each on one H200.", "HSE06 saddle search and single point, in our DFT code, 5 runs (157 atoms): 24 to 37 s each on one H200.", "r²SCAN relaxation and single point, in our DFT code, 5 runs (157 atoms): 197 to 261 s each on 8 vCPUs (AMD EPYC).", "HSE06 relaxation and single point, in our DFT code, 5 runs (157 atoms): 19 to 34 s each on one H200.", "the whole cell's rough r²SCAN force constants, by finite differences, in our DFT code, 7 runs (157 atoms): 143 to 232 s each on one H200.", "single point with r²SCAN, then the RPA, in our DFT code, 4 runs (157 atoms): 72 to 78 s each on one H200.", "the whole cell's rough r²SCAN force constants, by finite differences, in our DFT code (157 atoms): 160 s on one H100.", "single points in r²SCAN, HSE06, DD-PBE0, HISS, with the search for lower states, in our DFT code, 3 runs (157 atoms): 44 to 125 s each on one H100."]}